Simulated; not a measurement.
{"material": "amorphous B₃₇N₃₂H₃₁ at 2.405 g/cm³", "nominal_atomic_percent": {"B": 37.0, "H": 31.0, "N": 32.0}, "how_its_cells_were_made": "Learned potentials (NEPs) cooled 6 melts of about 128 atoms (starting temperature 3900 to 4000 K) at 8.8 to 560 K/ps, at the stated density. Of several coolings of each, the amorphous one of lowest energy was annealed by the learned potential PET-MAD. The amorphous ones were 5 from NEP89. VASP, in r²SCAN+rVV10 without spin, then relaxed each glass's atoms at 0 K. Springs hindered gas molecules from forming while it was hot, and where there is Si they also hinder any O from bonding to C or H. The density is an input. So fast a quench leaves far more dangling bonds than a real film has, and the composition may really crystallise or unmix.", "remarks": ["Some of these results are doubtful; see the notes after them."], "cell": "Number 5 of 5. One cell's values scatter about the glass's.", "atoms_in_the_cell": {"B": 48, "H": 40, "N": 42}, "structure": {"method": "A learned potential's quench, last relaxed in r²SCAN+rVV10 by our DFT code.", "cubic_cell_side_angstrom": 9.253, "positions_angstrom": {"B": [[0.98, 1.78, 2.77], [9.05, 0.93, 0.82], [3.83, 0.9, 6.04], [7.32, 7.64, 7.9], [6.58, 5.48, 6.91], [4.08, 4.98, 3.39], [8.11, 0.08, 6.37], [8.84, 1.66, 8.05], [1.42, 0.47, 6.93], [9.02, 6.08, 3.81], [3.13, 0.26, 2.92], [1.01, 4.34, 5.07], [6.37, 8.12, 3.39], [3.62, 0.45, 0.02], [5.11, 1.23, 1.7], [5.49, 8.53, 6.57], [2.24, 2.05, 4.7], [7.34, 7.01, 5.45], [2.31, 6.78, 1.64], [0.09, 7.94, 1.47], [3.36, 8.64, 8.02], [4.39, 3.27, 8.77], [6.84, 8.91, 0.99], [2.31, 4.48, 0.41], [5.71, 3.51, 2.37], [8.55, 3.63, 3.74], [6.35, 3.79, 7.02], [8.71, 5.39, 8.19], [5.81, 0.88, 4.64], [0.04, 3.52, 0.09], [1.74, 8.19, 8.89], [0.55, 7.82, 5.38], [0.39, 7.95, 7.83], [2.3, 6.48, 4.15], [5.16, 9.01, 8.2], [5.06, 6.0, 6.65], [2.03, 2.49, 8.21], [3.43, 2.74, 2.8], [1.63, 4.5, 2.8], [4.34, 5.73, 0.55], [2.06, 6.25, 7.64], [6.61, 5.43, 3.67], [4.85, 6.56, 4.9], [3.61, 3.36, 6.42], [7.14, 2.26, 0.85], [7.41, 4.71, 1.09], [7.95, 1.12, 3.81], [4.62, 7.97, 1.64]], "H": [[2.15, 7.02, 2.84], [6.88, 1.13, 7.77], [1.66, 0.32, 1.42], [0.33, 6.17, 6.67], [9.17, 3.75, 5.06], [5.08, 2.25, 7.24], [3.68, 7.5, 6.31], [6.92, 3.36, 8.0], [3.91, 9.19, 3.77], [7.8, 7.1, 2.44], [0.01, 3.44, 1.92], [8.79, 4.45, 7.42], [3.16, 2.31, 0.69], [2.51, 3.19, 7.16], [6.93, 2.8, 4.57], [5.57, 1.97, 4.29], [8.49, 8.12, 8.37], [4.21, 5.52, 7.29], [0.35, 9.14, 3.4], [5.45, 5.82, 0.18], [2.25, 8.75, 2.87], [5.33, 2.98, 0.12], [5.9, 7.36, 0.0], [5.06, 5.36, 5.53], [6.86, 5.72, 1.35], [2.5, 5.27, 7.18], [6.85, 5.92, 8.86], [8.74, 6.09, 1.74], [3.34, 4.36, 5.87], [1.73, 3.29, 4.78], [0.77, 5.46, 1.09], [2.54, 8.28, 5.22], [5.41, 0.92, 8.24], [7.38, 5.71, 5.92], [4.3, 2.39, 4.8], [8.17, 0.71, 5.38], [6.71, 3.13, 6.08], [1.62, 1.84, 0.73], [1.38, 1.44, 5.24], [1.2, 4.59, 6.19]], "N": [[7.4, 6.15, 8.05], [6.33, 8.22, 8.92], [3.05, 4.06, 2.98], [8.63, 4.74, 0.35], [2.48, 1.69, 3.23], [5.48, 4.63, 3.23], [0.33, 8.75, 6.51], [8.73, 7.04, 4.91], [1.19, 5.4, 3.97], [2.74, 7.32, 8.16], [7.83, 0.99, 7.47], [6.79, 0.16, 3.86], [3.72, 6.15, 4.08], [3.51, 2.21, 5.43], [3.31, 1.99, 9.0], [6.39, 1.09, 1.1], [1.72, 5.34, 1.45], [5.13, 0.45, 5.76], [4.8, 3.23, 7.3], [3.69, 4.51, 0.14], [6.05, 7.98, 2.0], [2.86, 0.21, 6.8], [0.55, 6.41, 7.65], [6.82, 3.49, 1.48], [3.8, 6.83, 1.33], [1.39, 7.76, 1.0], [4.04, 0.18, 1.54], [7.08, 8.12, 6.47], [6.28, 6.83, 4.27], [1.13, 1.2, 1.32], [1.86, 7.58, 4.96], [0.53, 3.31, 2.77], [4.66, 7.36, 6.11], [8.4, 8.97, 1.07], [1.42, 3.53, 9.07], [4.73, 2.44, 2.32], [8.8, 6.88, 2.38], [0.05, 0.85, 3.44], [8.51, 2.22, 0.21], [0.98, 1.61, 7.68], [7.69, 2.53, 3.96], [7.97, 5.0, 3.66]]}}, "density": {"method": "It's an input.", "g_per_cm3": 2.41}, "pressure": {"method": "The static pressure at that density, in r²SCAN+rVV10 by our DFT code.", "known_error": "It was within 1.5 GPa of VASP's in 19 films. It depends on the quench, and isn't a prediction of a deposited film's stress.", "caution": "Some of these results are doubtful; see the notes after them.", "gpa": 13.2, "notes_on_the_results": {"caution": ["At this density the quenched network is strongly compressed, so the values below aren't those of a film that is free of stress."]}}, "thermal_conductivity": {"method": "Calculated by the harmonic theory of Allen and Feldman, in r²SCAN+rVV10 without spin, by our plane-wave PAW DFT code. That relaxed the cell's atoms again at its volume, to 0.003 eV/Å, and found its force constants by perturbation theory, at 500 eV and the k-point (¼, ¼, ¼). They were interpolated to 4×4×4 wavevectors, with the long-ranged forces of the Born charges. A mode's diffusivity sums its couplings to the others by the heat flux, and we gave that sum's delta function a Gaussian's standard deviation of 2.3 meV, which is four spacings of the lower half of the modes. The modes have Bose–Einstein statistics, and the structure is frozen at every temperature. Anharmonicity, the long free paths of sound waves, any electrons' heat and a film's interfaces are left out.", "known_error": "It failed its check, and can read far too low. For 17 films of silicon nitride, silicon and carbon at room temperature, it gave a median 0.7 of the measured value, and 0.4 to 1.0 for eight in ten. It told them apart no better than one constant does. Hydrogenated silicon came out at a third of the measured value, and a bulk diamond-like carbon at under a tenth. Three carbon films read 0.8 to 1.5 at room temperature, and 0.4 to 0.9 at 100 K.", "cautions": ["Some of these results are doubtful; see the notes after them."], "at_300_k_w_per_m_k": 1.57, "along_x_y_and_z_at_300_k_w_per_m_k": [1.92, 1.61, 1.18], "by_temperature_w_per_m_k": {"100 K": 0.45, "150 K": 0.784, "200 K": 1.09, "250 K": 1.35, "300 K": 1.57, "400 K": 1.9, "500 K": 2.13, "600 K": 2.28}, "notes_on_the_results": {"cautions": ["In this cell, halving or doubling the Gaussian changes the value at 100 K by 25%."]}}, "dielectric_response": {"method": "Perturbation theory in r²SCAN+rVV10 by our DFT code, on a shifted 2×2×2 mesh, with the ions' part from the harmonic modes at Γ. One soft mode can dominate that part in a cell.", "known_error": "These weren't checked against measurements, and defect levels in a quenched cell's gap can inflate them. In 16 cells the electronic constant was a median 7% above that of a method in VASP, and the static one 11%.", "electronic_dielectric_constant": 4.62, "static_dielectric_constant": 7.26, "mean_born_charges_e": {"B": 1.79, "H": -0.05, "N": -2.0}}, "notes_on_the_results": {"remarks": ["1 of the 6 melts ended with crystallites or stacked layers, and is left out."]}, "run_times": ["r²SCAN+rVV10 relaxation, perturbation theory with a field and Allen–Feldman sums in our DFT code (130 atoms): 478 s on 16 vCPUs (AMD EPYC)."]}